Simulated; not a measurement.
{"formula": "Sm2MnTiO6", "space_group": "P2_1/c", "property": "lattice thermal conductivity", "of": {"temperature_K": 300}, "method": {"name": "the phonons' Boltzmann equation with three-phonon, four-phonon and isotope scattering but none by spins, and wave-like tunnelling between branches, on forces from r²SCAN+U", "program": "Our DFT code, phono3py 4.13 and FourPhonon 1.3, with our own scripts for the force constants", "known_error": "In our test of r²SCAN near 300 K on 44 crystals that are bonded in three dimensions, it lay typically 13% above single crystals' measured values and 50% above polycrystals', and one in ten was off by a factor of 2. None of those was a metal or a magnet, or held hydrogen."}, "notes": ["The conductivity is a mean over directions, for the perfect lattice as it is at 0 K, whether or not that survives to this temperature.", "The force constants were fitted to the forces in 36 randomly displaced supercells, with Born charges found by perturbation theory in our DFT code with PBEsol+U, on the crystal as relaxed in that, with a U of 3.9 eV on Mn.", "The strongest bonds set the cubic forces' share, which says little of a loosely held atom.", "The carriers' medians are weighted by the heat that each mode carries, and that of the free path needn't be the product of the other two. These medians follow whichever modes still carry the heat, so more scattering can raise them.", "Branches are counted from the lowest at each wavevector.", "The phonons' mesh has 315 wavevectors, and a listed mode's share of the heat is that of all its equivalent wavevectors together. The modes nearest Γ also stand for the longer waves that the mesh misses, so their shares, and those of the lowest frequencies, depend on the mesh.", "Tunnelling between branches is in the conductivity, and is left out of the shares of the heat and of the medians.", "The 4f levels of Sm, which scatter phonons and hold heat in a real crystal, are left out.", "The heat capacity and the diffusivity too are the vibrations' alone.", "Wavevectors q are in the reciprocal axes of the conventional cell.", "Our tests of these vibrations against measurement had no crystal with a partly filled 4f shell in the core.", "The remaining notes are on the crystal's structure and ground state.", "Sm is calculated as trivalent, with its 4f electrons held in the core, so their moment and levels are left out. Its PAW file is pslibrary's, regenerated with an added f projector that was set by agreement with VASP.", "Sm's empty 4f level may really lie below the conduction band, and narrow the gap.", "In our tests on oxides of divalent Mn or Ni, the gap in r²SCAN with a U was mostly too narrow, by up to 1.8 eV.", "r²SCAN+U can choose the wrong magnetic order, or give one to a crystal that really has none."], "structure": {"cell": {"a": 5.429, "b": 5.737, "c": 9.486, "beta": 124.56}, "sites": [["Sm", "4e", 0.2307, 0.0645, 0.7482], ["Mn", "2a", 0, 0, 0], ["Ti", "2d", 0.5, 0, 0.5], ["O", "4e", 0.1539, 0.1846, 0.447], ["O", "4e", 0.2577, 0.7108, 0.4389], ["O", "4e", 0.3722, 0.0416, 0.2617]], "relaxed_in": "r²SCAN+U (U = 1.7 eV on Mn and 1.4 eV on Ti)", "starting_structure": "a measured one from the Crystallography Open Database"}, "values": {"conductivity_W_per_m_K": 3.8, "conductivity_by_axis_W_per_m_K": {"a": 3.9, "b": 3.7, "c": 3.8}, "isotopically_pure_conductivity_W_per_m_K": 3.9, "conductivity_in_100_nm_grains_W_per_m_K": 2.6, "conductivity_by_axis_within_one_100_nm_grain_W_per_m_K": {"a": 2.6, "b": 2.5, "c": 2.6}, "frequency_below_which_heat_is_carried_in_100_nm_grains_cm-1": {"50%": 66, "90%": 227}, "percent_of_heat_by_the_lowest_three_branches_in_100_nm_grains": 67, "lattice_thermal_diffusivity_mm2_per_s": 1.4, "isochoric_heat_capacity_MJ_per_m3_K": 2.74, "heat_carriers": {"median_free_path_nm": 46, "median_speed_km_per_s": 3.0, "median_lifetime_ps": 13, "percent_of_heat_capacity_that_carries_half_the_heat": 0.35}, "frequency_below_which_heat_is_carried_cm-1": {"50%": 53, "90%": 181}, "percent_of_heat_by_frequency_cm-1": {"0 to 50": 39, "50 to 100": 43, "100 to 150": 6, "150 to 200": 4, "200 to 250": 3, "250 to 300": 1, "over 300": 4}, "percent_of_heat_by_branch": {"1": 22, "2": 26, "3": 30, "4": 2, "5": 1, "6": 1, "7 to 60": 18}, "modes_that_carry_the_most_heat": [{"branch": 3, "at": "q = (1/9, 0, −1/5)", "equivalent_wavevectors": 2, "frequency_cm-1": 48, "speed_km_per_s": 5.9, "lifetime_ps": 30, "percent_of_heat": 5.7}, {"branch": 3, "at": "q = (1/9, 0, 0)", "equivalent_wavevectors": 2, "frequency_cm-1": 53, "speed_km_per_s": 6.0, "lifetime_ps": 25, "percent_of_heat": 5.0}, {"branch": 3, "at": "q = (0, 1/7, 0)", "equivalent_wavevectors": 2, "frequency_cm-1": 51, "speed_km_per_s": 5.6, "lifetime_ps": 24, "percent_of_heat": 4.9}, {"branch": 3, "at": "q = (0, 1/7, 1/5)", "equivalent_wavevectors": 4, "frequency_cm-1": 74, "speed_km_per_s": 5.1, "lifetime_ps": 12, "percent_of_heat": 3.1}, {"branch": 3, "at": "q = (1/9, 1/7, −1/5)", "equivalent_wavevectors": 4, "frequency_cm-1": 70, "speed_km_per_s": 5.5, "lifetime_ps": 9.9, "percent_of_heat": 3.0}, {"branch": 2, "at": "q = (0, 1/7, 0)", "equivalent_wavevectors": 2, "frequency_cm-1": 32, "speed_km_per_s": 3.7, "lifetime_ps": 34, "percent_of_heat": 2.9}, {"branch": 3, "at": "q = (0, 0, 1/5)", "equivalent_wavevectors": 2, "frequency_cm-1": 49, "speed_km_per_s": 5.3, "lifetime_ps": 16, "percent_of_heat": 2.6}, {"branch": 2, "at": "q = (1/9, 1/7, −1/5)", "equivalent_wavevectors": 4, "frequency_cm-1": 39, "speed_km_per_s": 3.2, "lifetime_ps": 23, "percent_of_heat": 2.4}], "heat_capacity_weighted_anharmonic_linewidth_percent_of_frequency": 3.2, "cubic_forces_at_classical_thermal_displacements_percent_of_harmonic": 15, "four_phonon_percent_of_heat_carrying_phonons_scattering": 9, "tunnelling_percent_of_conductivity": 12}, "ground_state": {"method": "r²SCAN+U", "program": "our DFT code", "energy_above_hull_meV_per_atom": 0, "magnetic_order_without_4f_moments": "antiferromagnetic"}, "notes_on_the_results": {"notes": ["The forces are those of the antiferromagnetic state that was calculated, at 0 K. Its spins then have less symmetry than the crystal, so the fit averages the force constants over their domains, and misses the harmonic forces by 0.2%. Heat that the spins carry is left out, and so is their scattering of phonons. That scattering would lower the lattice's part, above all where the spins are disordered. In our test at 300 K, MnF₂, MnO and MnTe, and NiO and Fe₂O₃ with a U, came out at 0.7 to 1.4 times their measured conductivities, but Cr₂O₃ at 3.4 times.", "The conductivity would be 9% higher without four-phonon scattering, and unchanged in the relaxation-time approximation.", "Our own correction for the longest sound waves, which phono3py's mesh samples poorly, gives 18% of the conductivity.", "The grains' walls are taken to scatter every phonon. The conductivity in grains includes 0.46 W/(m K) of tunnelling, which was calculated again with the walls' scattering added to the modes' widths. The values by axis within one grain include tunnelling.", "Tunnelling isn't calculated again for the mean values without four-phonon scattering and with one isotope of each element, but is held at 0.46 W/(m K).", "By the fitted force constants, the lowest optical mode at Γ is 81 cm⁻¹, with 78% of its kinetic energy on Sm and 13% on O; and the lowest mode of the waves that double the cell, at q = (0, 0, 1/2), is 66 cm⁻¹, moving the atoms mostly along a, with 67% of its kinetic energy on Sm and 16% on O. A mode can be low because its atoms are heavy, so these shares needn't show which atom is held most loosely.", "A separate calculation of its harmonic spectrum, by frozen waves, found no imaginary mode at its own wavevectors."]}, "run_times": {"this_property": ["Drawing of randomly displaced supercells: 3 s on 4 vCPUs (AMD EPYC).", "Our DFT code, r²SCAN+U single point, 40 runs (spin-polarised): from 26 s (120 atoms, 2 k-points) to 3.3 min (200 atoms, 6 k-points) on 16 vCPUs (AMD EPYC), summing to 44 min.", "Our DFT code, PBEsol+U single point, 2 runs (40 atoms, spin-polarised): 23 s (24 k-points) and 82 s (84 k-points) on 16 vCPUs (AMD EPYC).", "Our DFT code, PBEsol+U relaxation (40 atoms, 24 k-points, spin-polarised, 6 steps): 2.6 min on 16 vCPUs (AMD EPYC).", "Our DFT code, PBEsol+U single point with band energies, 3 runs (40 atoms, 84 k-points, spin-polarised): from 2.7 min (bands at 43 k-points) to 3.6 min (bands at 80 k-points) on 16 vCPUs (AMD EPYC), summing to 9.7 min.", "Our DFT code, PBEsol+U DFPT permittivity and Born charges with their ground state (40 atoms, 36 k-points, 144-point k-mesh for the field's response in a reduced basis, spin-polarised): 10 min on 32 vCPUs (AMD EPYC).", "phono3py and FourPhonon, phonon Boltzmann transport with three-phonon scattering and randomly sampled four-phonon processes, after a fit of force constants to given forces (20 atoms, 315 three-phonon q-points): 5.1 min on 16 vCPUs (AMD EPYC).", "Together these used 22 vCPU-hours."]}}